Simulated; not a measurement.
{"what": "The passage of one Cu atom through monolayer 1H-MoS₂ with a vacancy of one Mo and three of its S neighbours (cut from the upper face).", "series": ["Metals through monolayer 1H-MoS₂ with a vacancy of one Mo and three of its S neighbours (cut from the upper face) (the metal changes)", "Cu through openings in monolayer 1H-MoS₂ (the opening changes)"], "method": "Plane-wave PAW DFT in our DFT code, with a smooth cutoff about 450 eV, Gaussian smearing of 0.01 eV, a dipole correction and a search for lower electronic states at each minimum and top. Structures, and every value that names no other method, are from r²SCAN+rVV10 on Γ alone, at its own lattice constant. The values of HSE06+rVV10, rev-vdW-DF2, RPBE are single points at those structures, and not their own minima or saddles. HSE06's rVV10 has our DFT code's own fitted damping. RPBE has no dispersion. Each value under energies includes the change that r²SCAN+rVV10 gave on a Γ-centred 3×3 k-mesh. The periodic cell is neutral, with one guest, and the sheet free-standing, with no substrate, metal film or field. Energies are static, with no zero-point or thermal terms, and with collinear spin and no spin–orbit coupling.", "search": "The learned potential PET-MAD-S 1.6 proposed the structures: it dropped the atom on up to ten spots of each face (or of one, where they're alike) and put it at 16 random places in the sheet, all within 2.4 Å of the defect's middle. The minima and tops given here were then relaxed in r²SCAN+rVV10, with every atom free and the cell fixed, the tops by a climbing elastic band. The atom was also dropped into the widest channel in r²SCAN+rVV10 itself. The path is the lowest over all those hops, which may be joined through copies by symmetry. Hops that looked far lower than the highest weren't climbed. No path was tried on which the atom stays behind in place of one of the sheet's, so a lower route may exist.", "lab_check": "The barriers are unchecked, as we found no measured one for a metal's passage through a known opening. Against related measurements, mostly on supported sheets or bulk crystals, r²SCAN+rVV10 missed two of our marks. Taking a top under the free atom's energy plus 0.3 eV as passable, it gave 4 of 5 reported outcomes (3 of them inferred with DFT's help), but not the only one that was blocked, Au at bilayer silica. For K on graphene it gave a binding 46% (0.46 eV) stronger, and a height just over 7% lower, than those on graphite, against marks of 25% and 7%. It met our marks on 6 bond lengths in graphene's holes (1.2% off on average; 4 are EXAFS fits of N-doped carbon powders) and on adatoms' sites and magnetism (5 of 6 right, but not Co's site).", "known_errors": "The search can miss a lower path or minimum. A second one, with other random starts and twice the effort, moved 5 of 58 random cases' barriers by over 0.1 eV: one down by 0.4 eV (53%), and four up by 8 to 14%. Another learned potential led DFT to a barrier over 0.1 eV lower in 2 of 27 (by 4 to 5%), and to such a deeper minimum in 1 of 28 (by 7% of its binding). Cells about twice as large moved 10 barriers by 0.05 eV on average (1.5% of their mean, but 45% of the smallest), and their binding energies by up to 7%, though the cases that depend most on the k-mesh weren't among them. In 4 cases VASP, on the same structures, differed by up to 0.02 eV in the barrier (at most 8%) and up to 0.13 eV in the binding energy (29% of that one).", "definitions": "A minimum counts if the guest has pulled none of the sheet's atoms from its place and lies within 3.2 Å of the defect's axis, or else only where no other was found. A landing is the lowest such one that an atom dropped from that side relaxed into, which can lie within the sheet, or at which the proposed paths stopped at over 2.1 Å from the middle on that side, if the way from there has the same top. A barrier is the path's top over that landing, so it leaves out the energy to get away again afterwards. The binding energy is the free atom's and the empty sheet's, less that of the deepest minimum that counts, which needn't lie on the path. A height is over the sheet's middle plane, as that lies about the atom. The solid metal is fcc Cu.", "empty_sheet": {"cell": "Mo26S51", "unstrained_lattice_constant_A": 3.172, "faces_are_alike": false, "widest_straight_channel_radius_to_the_nuclei_A": 1.73, "cell_moment_muB": {"r²SCAN+rVV10": 0.0, "HSE06+rVV10": 0.0, "rev-vdW-DF2": 0.0, "RPBE": 0.0}, "highest_filled_and_lowest_empty_level_from_the_upper_vacuum_eV": {"r²SCAN+rVV10": [-5.88, -4.88], "HSE06+rVV10": [-6.18, -4.74]}, "about": "This is the lowest form that was found from starts near the plain cut. One whose atoms have hopped to other sites could be lower.", "largest_move_as_the_opening_relaxed_A": 2.43, "rebuilt": "Its lowest form that was found, which is used here, has moved one S from a height of -1.6 to 0.8 Å."}, "free_atom_moment_muB": {"r²SCAN+rVV10": 1.0, "HSE06+rVV10": 1.0, "rev-vdW-DF2": 1.0, "RPBE": 1.0}, "outcome": "From above the atom relaxes as far as it does from below, so no barrier was found on the way in. What holds it back is the depth of its minimum. From below, another drop stopped further out, at a height of -2.3 Å and 1.8 eV higher in r²SCAN+rVV10, and the hop in from there wasn't climbed. In r²SCAN+rVV10 the opening holds the atom 2.5 eV more tightly than the perfect sheet does, so getting away costs more than passing.", "energies": {"barrier_from_above_eV": {"r²SCAN+rVV10": 0.0}, "barrier_from_below_eV": {"r²SCAN+rVV10": 0.0}, "binding_energy_eV": {"r²SCAN+rVV10": 4.25, "HSE06+rVV10": 3.72, "rev-vdW-DF2": 3.67, "RPBE": 3.11}, "deepest_minimum_over_the_solid_metal_eV": {"r²SCAN+rVV10": -0.12}, "deepest_minimum_over_an_adatom_on_the_perfect_sheet_eV": {"r²SCAN+rVV10": -2.47, "HSE06+rVV10": -2.35, "rev-vdW-DF2": -2.32, "RPBE": -2.33}}, "agreement": {"binding_energy": "The 4 functionals span 1.14 eV (27% of r²SCAN+rVV10's value), and agree on the sign."}, "landing_from_above": {"height_A": -0.21, "nearest_neighbours_A": {"S": [2.16, 2.16, 2.26], "Mo": [2.76, 2.92, 3.02]}, "guest_hirshfeld_moment_muB": 0.04, "guest_bader_charge_e": 0.38, "largest_move_of_a_sheet_atom_A": 0.56, "cell_moment_muB": {"r²SCAN+rVV10": 1.0, "HSE06+rVV10": 1.0, "rev-vdW-DF2": 1.0, "RPBE": 1.0}, "highest_filled_and_lowest_empty_level_from_the_upper_vacuum_eV": {"r²SCAN+rVV10": [-5.81, -5.44], "HSE06+rVV10": [-6.04, -5.29]}}, "structures": {"about": "Cartesian positions in Å, from r²SCAN+rVV10, of the guest and of 24 of the sheet's atoms about its way.", "cell": [[14.276, 8.242, 0.0], [-14.276, 8.242, 0.0], [0.0, 0.0, 17.0]], "empty": ["Mo 3.17 0.05 -0.02", "S 4.70 -0.86 1.54", "S 4.72 -0.91 -1.57", "S -3.02 1.74 1.44", "S -3.20 1.85 -1.69", "S 1.18 -0.68 0.83", "Mo -1.60 2.76 -0.19", "S 0.07 1.60 -1.20", "S -1.56 4.50 1.46", "Mo 1.65 2.79 -0.08", "S 3.13 1.86 1.53", "S 3.20 1.80 -1.61", "Mo -1.59 -2.82 -0.08", "S -0.04 -3.64 1.53", "S 0.04 -3.67 -1.61", "Mo 1.54 -2.77 -0.02", "S 3.09 -3.64 1.54", "S 3.15 -3.63 -1.57", "S -3.16 -3.64 1.51", "S -3.14 -3.70 -1.62", "S -4.68 -0.89 1.46", "S -4.79 -0.90 -1.66", "Mo -3.19 0.00 -0.19", "S -1.35 -0.86 -1.20"], "landing_from_above": ["Cu -0.18 -0.40 -0.16", "Mo 3.14 0.05 0.01", "S 4.70 -0.85 1.56", "S 4.69 -0.90 -1.55", "S -3.03 1.72 1.44", "S -3.20 1.84 -1.69", "S 1.33 -0.78 1.34", "Mo -1.58 2.71 -0.17", "S 0.11 1.56 -1.25", "S -1.55 4.47 1.47", "Mo 1.66 2.78 -0.06", "S 3.14 1.87 1.55", "S 3.21 1.80 -1.59", "Mo -1.62 -2.75 -0.19", "S -0.09 -3.60 1.49", "S 0.07 -3.65 -1.62", "Mo 1.57 -2.74 0.00", "S 3.10 -3.64 1.56", "S 3.15 -3.61 -1.56", "S -3.14 -3.59 1.45", "S -3.18 -3.72 -1.68", "S -4.65 -0.91 1.44", "S -4.80 -0.90 -1.68", "Mo -3.17 -0.02 -0.21", "S -1.58 -0.97 -1.70"]}, "run_times": ["relaxation with r²SCAN+rVV10 in our DFT code (3 atoms): 6 s on 8 vCPUs (AMD EPYC).", "starting structures, relaxed by the learned potential PET-MAD-S 1.6 (77 atoms): 66 s on 4 vCPUs (AMD EPYC).", "r²SCAN+rVV10 relaxations in our DFT code, with searches for lower electronic states, 32 runs (77 to 78 atoms): 94 to 564 s each on 16 vCPUs (AMD EPYC).", "a search for resting places and paths, by the learned potential PET-MAD-S 1.6 (78 atoms): 209 s on 8 vCPUs (AMD EPYC).", "single points in our DFT code, with searches for lower electronic states, by r²SCAN+rVV10, rev-vdW-DF2, RPBE, 4 runs (1 to 78 atoms): 31 to 404 s each on 16 vCPUs (AMD EPYC).", "HSE06+rVV10 single point in our DFT code, started from r²SCAN+rVV10's, with searches for lower electronic states, 4 runs (1 to 78 atoms): 22 to 110 s each on one H200.", "r²SCAN+rVV10 relaxation of the solid metal in our DFT code (1 atoms): 8 s on 8 vCPUs (AMD EPYC)."]}